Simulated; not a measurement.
{"formula": "SrO", "space_group": "Fm-3m", "property": "point defect", "of": {"defect": "Fe on Sr's site"}, "method": {"name": "r²SCAN supercell at one k-point, searched from several starting structures in PBEsol, relaxed in VASP, given its energies by single points in our DFT code, corrected for its size, and set against HSE06's band edges", "program": "VASP 6.6.1 for the supercells' structures, with our DFT code for their energies, our DFT code for the band edges and the permittivity, and pydefect 0.10.1 for the correction", "known_error": "Twenty-nine levels of Ti to Cu, nearly all in tetrahedral semiconductors, were 0.2 eV from measured ones on average, but both in gaps of over 3.5 eV were 0.8 too high; formation energies were 0.5 eV off for Schottky and Frenkel pairs, nearly all in halides, and a like calculation of neutral oxygen vacancies was 0.8 eV off. All those tests but the oxygen vacancies' had VASP's energies for the supercells, and not our DFT code's. The cells weren't relaxed again in our DFT code, which would usually change the energies only slightly. A capture's relaxation and emission peak are more sensitive to that."}, "notes": ["The remaining notes are on the crystal's structure and ground state.", "The gap in r²SCAN is typically 20 to 30% too narrow, by our tests."], "caution": "Some of these results are doubtful; see the notes after them.", "values": {"host_band_gap_eV": 4.8, "stable_charges": [3, 2, 1, 0, -1], "transition_levels": [{"charges": "+3/+2", "above_valence_band_eV": 0.15, "below_conduction_band_eV": 4.65}, {"charges": "+2/+1", "above_valence_band_eV": 1.22, "below_conduction_band_eV": 3.58}, {"charges": "+1/0", "above_valence_band_eV": 2.43, "below_conduction_band_eV": 2.36}, {"charges": "0/-1", "above_valence_band_eV": 4.39, "below_conduction_band_eV": 0.4}], "formation_energy_with_fermi_level_at_valence_band_top_eV": {"+3": -2.11, "+2": -1.96, "+1": -0.74, "0": 1.69, "-1": 6.08, "-2": 10.97}, "formation_energy_with_fermi_level_in_mid_gap_eV": 1.66, "growth_for_these_energies": {"favours_the_defect": "most", "chemical_potentials_from_elements_at_0_K_eV": {"Fe": 0.0, "Sr": -2.66}, "in_equilibrium_with": ["elemental Fe", "solid Sr₃Fe₂O₆ from the Materials Project"]}, "unpaired_electrons": {"+3": 3, "+2": 4, "+1": 5, "0": 4, "-1": 3}, "capture_of_a_carrier": {"charge_before": 0, "captures": "hole", "zero_phonon_line_eV": 2.43, "relaxation_energy_eV": 1.08, "mean_phonon_energy_meV": 44, "huang_rhys_factor": 24.4, "classical_barrier_to_nonradiative_capture_eV": 0.42, "emission_peak_if_radiative_eV": 1.35, "emission_width_at_300_K_eV": 0.62}}, "structure": {"cell": {"a": 5.16}, "sites": [["Sr", "4a", 0, 0, 0], ["O", "4b", 0.5, 0.5, 0.5]], "relaxed_in": "r²SCAN", "starting_structure": "a measured one from the Crystallography Open Database"}, "ground_state": {"method": "r²SCAN", "program": "our DFT code", "energy_above_hull_meV_per_atom": 0, "magnetic_order": "none"}, "notes_on_the_results": {"notes": ["Charges from +4 to −2 were calculated, in a supercell of 54 atoms whose images lie 10.9 Å apart. There, at one mean-value k-point, away from Γ, VASP relaxed 34 defect structures with PBEsol, and then, with r²SCAN, the best at each charge that the defect held. A relaxation stops, often at its first step in the second functional, once it is predicted to gain under 4 meV more in the first or 8 meV in the second, and that gain is counted. One that runs out of steps may have up to 50 meV left. The size correction (after Kumagai and Oba) uses a static permittivity of 17.0.", "Aligned by the mean electrostatic potential, HSE06's valence-band top lies 0.74 eV below r²SCAN's, and its conduction-band bottom 0.31 eV above r²SCAN's, whose gap is 3.75 eV with the supercell's settings. Unless it is said below, a deep level stays put while those edges move, so its depth changes by that edge's shift.", "The formation energies and levels are from single points in our DFT code with r²SCAN, at the same k-point, on the structures that VASP relaxed: the perfect cell's and the defect's at charges of +4, +3, +2, +1, 0, −1 and −2. The elements' energies are our DFT code's too, as the chemical potentials are. The structures, the spins, the orbitals that decide which states count and the relaxation that follows a capture are VASP's. So are r²SCAN's own gap and band edges above, and the energy by which the perfect crystal traps a carrier, which therefore compares only roughly with the energies here.", "At a charge of 0, with four unpaired electrons and 91% of the atoms' spin on one Fe, it has 3 O at 1.95 Å, where Sr had 6 O at 2.58 Å, and lies 0.9 Å off the site. At a charge of −1, with three unpaired electrons and 95% of the atoms' spin on one Fe, it has 3 O at 2.10 to 2.14 Å, where Sr had 6 O at 2.58 Å, and lies 0.9 Å off the site. At a charge of +1, with five unpaired electrons and 83% of the atoms' spin on one Fe, it has 3 O at 1.90 Å, where Sr had 6 O at 2.58 Å, and lies 0.5 Å off the site. At a charge of +2, with four unpaired electrons and 86% of the atoms' spin on one Fe, it has 4 O at 1.83 to 1.88 Å, where Sr had 6 O at 2.58 Å, and lies 0.5 Å off the site, and 2 O atoms have moved 0.8 Å towards the defect's site. At a charge of +3, with three unpaired electrons and 77% of the atoms' spin on one Fe, it has 4 O at 1.80 Å, where Sr had 6 O at 2.58 Å, and lies 0.4 Å off the site, and 2 O atoms have moved 0.8 Å towards the defect's site.", "At a charge of 0 the defect can capture a hole from the valence-band top, which frees 2.43 eV. The atoms then move, by 3.1 amu^½ Å in mass-weighted distance, and give 1.08 eV to phonons, so the emission peaks at 1.35 eV. Of that relaxation, 0.40 eV is the correction for the cell's size, mostly for the ions' polarisation beyond it. The motion and its forces are only those within the cell. By the forces that set off that motion, the phonons' mean energy is 44 meV, and so the Huang–Rhys factor is 24. That makes the band 0.51 eV wide at half its height in the cold, and 0.62 eV at 300 K. The two states' parabolas cross 0.42 eV up, which is the classical barrier to capture without light. Any error in HSE06's gap passes into these energies. Stiff modes rule the phonons' mean energy, so the Huang–Rhys factor is a lower bound. This isn't the light of a transition within Fe's own d or f shells, which wasn't calculated. The hole is taken from its band's edge, though by this method it first traps itself in this crystal, by 0.36 eV, which would lower the zero-phonon line by as much. In our tests in GaN, this method's emission peaks were 0.15 to 0.9 eV too low.", "Where Fe has a partly filled d or f shell, its levels are less sure, since r²SCAN misplaces such a shell. That near the valence-band top, and at so high a charge, (+3/+2) may not lie in the gap at all, given the error of the correction for the cell's size.", "With the Fermi level at the valence-band top, the formation energy is −1.07 eV at a charge of +4. By these runs that charge is never stable, and in a larger cell the defect may not keep it.", "O₂ is taken as no richer than at 1000 K and 1 bar, and all else is at 0 K. With the Fermi level less than 0.98 eV above the valence-band top its energy is below zero, so it would form until it had pushed the Fermi level back.", "The level (+3/+2) lies inside r²SCAN's own valence band, and would leave the gap if it moved with that edge to HSE06's. By this method, the last hole at a charge of +3 is bound hardly more deeply, if at all, than one that traps itself in the perfect crystal, which gains 0.36 eV with its self-interaction avoided. So it may belong or pass to the host, and that charge may not be stable. An electron that might trap itself beside it wasn't sought. Places off the site weren't searched at a charge of 0, and so small an ion may lie lower at one. Only the nearest neighbours are listed, so longer bonds may be left out. HSE06 often makes so wide a gap too narrow, by a few tenths of an eV or, in the widest, by over 2 eV, so levels may lie further from one edge or both than is given, and one just inside the true gap may be missed. The edges' error also passes into the formation energies of charged states, and of those with a shallow or localised carrier.", "The remaining notes are on the crystal's structure and ground state.", "Learned potentials relaxed some other structures of this formula and put them higher, and DFT didn't calculate them, so one may still be lower."]}, "run_times": {"this_property": ["Our DFT code, r²SCAN single point, 9 runs: from 2 s (2 atoms, 7×7×7 k-mesh) to 93 s (54 atoms, 1 k-point, spin-polarised, charged cell) on 4 vCPUs, summing to 5.4 min.", "Our DFT code, HSE06 single point with band energies (2 atoms, 5×5×5 k-mesh, bands at 2 k-points): 4 s on 16 vCPUs (AMD EPYC).", "Our DFT code, r²SCAN single point with band energies (2 atoms, 8×8×8 k-mesh, bands at 4 k-points): 2 s on 4 vCPUs (AMD EPYC).", "Our DFT code, r²SCAN DFPT Γ-point phonons, permittivity and Born charges with their ground state (2 atoms, 7×7×7 k-mesh, 7×7×7 k-mesh for the density and further k-points of its own for the field's response): 7 s on 4 vCPUs (AMD EPYC).", "pydefect, finite-size charge corrections, 40 runs: 2 to 3 s each on 4 vCPUs, summing to 90 s.", "Its runs, timed or not, include those on the perfect crystal, and any on an element, but not those behind its hull of competing phases."]}}